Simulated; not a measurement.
{"formula": "ZnFeF4", "space_group": "Cmmm", "property": "surface energy and band edges", "of": {"face": "(1 1 0)", "terminations": ["F, with Zn at 0.92 Å beneath it as cut", "F, with Fe at 0.95 Å beneath it as cut"]}, "method": {"name": "r²SCAN+U (U = 2.5 eV on Fe) on a slab, with HSE06 for the band edges that are marked so", "program": "dft", "known_error": "Magnets with a gap are untested, and on ten faces of other crystals ionisation energies were on average 0.8 eV too low in r²SCAN and 0.4 eV off in HSE06, and up to 1.7 and 1.1 too low. No slab in those tests had a U."}, "notes": ["The slab was started in the crystal's magnetic order, and no other was tried at the face.", "The moments are sizes, for each element's outermost atoms, however deep those lie. Each is within a sphere whose radius is about 0.4 of its atom's shortest bond, so a change in that bond at the face changes the value by that alone.", "The cut breaks 6.6 Fe–F (2.02 Å) and 6.6 Zn–F (1.98 Å) bonds per nm², for the two new faces together.", "The slab's two sides differ, so its energy and stress are their means, and any pair of numbers is in the order of the terminations.", "The slab is bare and stoichiometric. A learned potential (PET-OMat) chose its cut and starting positions, from which r²SCAN+U relaxed it, with its middle held. A reconstruction may have been missed.", "The remaining notes are on the crystal's structure and ground state.", "In our tests on five chlorides and bromides, the gap in r²SCAN with a U was up to 1.5 eV too narrow. We have tested no fluoride, whose gap may be several eV too narrow.", "r²SCAN+U can choose the wrong magnetic order, or give one to a crystal that really has none."], "caution": "Some of these results are doubtful; see the notes after them.", "values": {"mean_surface_energy_J_per_m2": 0.69, "ionisation_energy_eV": [6.19, 6.01], "electron_affinity_eV": [4.03, 3.85], "ionisation_energy_hse06_eV": [6.41, 6.24], "electron_affinity_hse06_eV": [3.57, 3.4], "mean_tensile_surface_stress_averaged_over_directions_N_per_m": 1.0, "outer_atoms_move_out_from_slab_middle_A": [{"F": 0.1}, {"F": 0.1}], "moment_within_spheres_of_topmost_atoms_μB": [{"Fe": 3.45}, {"Fe": 3.37}], "their_moment_within_spheres_in_the_crystal_μB": [{"Fe": 3.47}, {"Fe": 3.47}]}, "structure": {"cell": {"a": 6.653, "b": 6.655, "c": 3.219}, "sites": [["Zn", "2a", 0, 0, 0], ["Fe", "2c", 0.5, 0, 0.5], ["F", "4g", 0.2972, 0, 0], ["F", "4j", 0, 0.1962, 0.5]], "relaxed_in": "r²SCAN+U (U = 2.5 eV on Fe)", "starting_structure": "a calculated one from the Alexandria database", "slab": {"atoms": 60, "thickness_A": 23.5, "surface_cell": {"a": 3.22, "b": 9.41, "gamma": 90.0}}}, "ground_state": {"method": "r²SCAN+U", "program": "dft", "energy_above_hull_meV_per_atom": 7, "magnetic_order": "antiferromagnetic"}, "notes_on_the_results": {"notes": ["Those differ slightly, which adds to the error of any difference between the runs, and can by itself fail a check.", "In HSE06 the crystal and the slab may have their open shells in different states, so its band edges are less sure.", "In the slab's middle, the orbitals that have a U started from the crystal's own filling. Near its faces they went on from a thinner slab's, which had started from that too. The free atoms were slightly shaken. Some or all of the outer Fe ions ended in another filling than the crystal's. The outer ions' other fillings weren't searched, and one may lie lower."]}, "run_times": {"this_property": ["The learned potential PET-OMat, first guess at the structure, which DFT may not use (12 atoms): 9 s on 4 vCPUs (AMD EPYC).", "The learned potential PET-OMat, screening and relaxations of candidate slabs, 3 runs (at most 96 atoms): from 31 s (1 face) to 5.4 min (13 faces) on 16 vCPUs (AMD EPYC), summing to 7.5 min.", "r²SCAN+U relaxation in a fixed cell, 3 runs (spin-polarised, cell with vacuum): from 5.2 min (24 atoms, 15 k-points, 6 steps) to 18 min (36 atoms, 10 k-points, 7 steps) on 16 vCPUs (AMD EPYC), summing to 37 min.", "r²SCAN+U single point, 4 runs (spin-polarised): from 9 s (12 atoms, 112 k-points) to 37 s (24 atoms, 8 k-points, cell with vacuum) on 4 vCPUs, summing to 65 s.", "r²SCAN+U single point, 5 runs (spin-polarised, cell with vacuum): from 24 s (24 atoms, 28 k-points) to 84 s (60 atoms, 21 k-points) on 16 vCPUs (AMD EPYC), summing to 4.0 min.", "r²SCAN+U relaxation in a fixed cell, 6 runs (spin-polarised): from 29 s (12 atoms, 112 k-points, 5 steps) to 3.4 min (24 atoms, 15 k-points, cell with vacuum, 15 steps) on 16 vCPUs (AMD EPYC), summing to 10 min.", "r²SCAN+U single point, 3 runs (spin-polarised, cell with vacuum): from 51 s (24 atoms, 28 k-points) to 9.2 min (60 atoms, 21 k-points) on 16 vCPUs (AMD EPYC), summing to 12 min.", "r²SCAN+U single point (24 atoms, 8 k-points, spin-polarised, cell with vacuum): 89 s on 4 vCPUs (Intel Xeon).", "r²SCAN+U single point with band energies (36 atoms, 28 k-points, bands at 38 k-points, spin-polarised, cell with vacuum): 3.0 min on 16 vCPUs (AMD EPYC).", "HSE06 single point with band energies (12 atoms, 72 k-points, bands at 1 k-point, spin-polarised): 14 s on 16 vCPUs (AMD EPYC).", "r²SCAN+U single point with band energies (12 atoms, 72 k-points, bands at 1 k-point, spin-polarised): 8 s on 4 vCPUs (AMD EPYC).", "r²SCAN+U single point with band energies, 2 runs (spin-polarised, cell with vacuum): 81 s (36 atoms, 28 k-points, bands at 38 k-points) and 2.6 min (60 atoms, 21 k-points, bands at 29 k-points) on 16 vCPUs (AMD EPYC).", "HSE06 single point, with its SCF unconverged, 2 runs (24 atoms, 8 k-points, spin-polarised, cell with vacuum): 90 s to 1.9 min each on 16 vCPUs (AMD EPYC).", "HSE06 single point, 3 runs (8 k-points, spin-polarised, cell with vacuum): from 10 min (24 atoms) to 40 min (36 atoms) on 16 vCPUs (AMD EPYC), summing to 62 min.", "r²SCAN+U relaxation in a fixed cell, with its SCF unconverged (36 atoms, 10 k-points, spin-polarised, cell with vacuum): 3.9 min on 16 vCPUs (AMD EPYC).", "Together these used 39 vCPU-hours.", "These runs were for 3 cuts of its faces together."]}}